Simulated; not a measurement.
{"formula": "LaSc5In4", "space_group": "P4/mmm", "property": "relaxed structure and formation energy", "method": {"name": "r²SCAN", "program": "dft", "known_error": "On alloys and other crystals with few anions or none in our tests, it missed measured formation enthalpies by 0.05 eV per atom and volumes by 1.5% on average. Its competing phases and elements may have used any of our builds. Put on one zero, their energies agreed within 0.13 meV per atom in nine of ten, but about one magnetic run in fifty ended in another state."}, "notes": ["A learned potential took the relaxation's first steps, and DFT finished it. No distortion of lower symmetry was looked for, except any that an order of spins or orbitals brings, so the crystal may be unstable against one.", "The hull is built from a list of measured and predicted phases of these elements, in the same method. Most of those were relaxed by a learned potential and then loosely by DFT, which in a few left the potential's cell as it was.", "In our tests the cohesive energies of 22 transition metals missed by 0.4 eV per atom on average, and a compound carries its elements' errors in proportion.", "The states at the Fermi level are averaged over about 0.1 eV.", "A label such as Sc1 counts that element's sites, in the structure's order.", "The formation energy is relative to double hcp La, hcp Sc (ferromagnetic in r²SCAN, unlike the real metal; the moments lower that metal by about 40 meV per Sc atom) and tetragonal In.", "Our list of phases has no other structure of this formula, so none was compared.", "r²SCAN can give a metal moments that are too large, or that the real one lacks, and can choose the wrong order."], "caution": "Some of these results are doubtful; see the notes after them.", "structure": {"cell": {"a": 3.356, "c": 21.193}, "sites": [["La", "1a", 0, 0, 0], ["Sc", "1d", 0.5, 0.5, 0.5], ["Sc", "2h", 0.5, 0.5, 0.121], ["Sc", "2h", 0.5, 0.5, 0.3088], ["In", "2g", 0, 0, 0.2132], ["In", "2g", 0, 0, 0.4041]], "relaxed_in": "r²SCAN", "before_relaxation": {"source": "a calculated one from the Alexandria database", "space_group": "P4/mmm", "cell": {"a": 3.352, "c": 21.304}, "sites": [["La", "1a", 0, 0, 0], ["Sc", "1d", 0.5, 0.5, 0.5], ["Sc", "2h", 0.5, 0.5, 0.1201], ["Sc", "2h", 0.5, 0.5, 0.309], ["In", "2g", 0, 0, 0.2134], ["In", "2g", 0, 0, 0.4043]]}}, "values": {"formation_energy_eV_per_atom": -0.418, "energy_above_hull_meV_per_atom": 111, "cohesive_energy_eV_per_atom": 3.78, "band_gap_eV": 0.0, "states_at_fermi_level_per_eV_per_atom": 0.48, "unenhanced_sommerfeld_coefficient_mJ_per_K2_per_mol_of_atoms": 1.13, "density_g_per_cm3": 5.73, "volume_Å3_per_atom": 23.87, "magnetic_order": "ferrimagnetic", "kind_of_order_is_decided_in_this_method": false, "net_moment_μB_per_formula_unit": 0.12, "dimensions_of_bonding": 3, "is_polar": false, "nearest_neighbours_Å": {"Sc–In": 3.07, "La–La": 3.36}, "neighbours": {"La": "4 La at 3.36 Å and 8 Sc at 3.49 Å [cuboctahedron]", "Sc1": "8 In at 3.12 Å and 4 Sc at 3.36 Å [cuboctahedron]", "Sc2": "4 In at 3.07 Å, 4 Sc at 3.36 Å and 4 La at 3.49 Å", "Sc3": "8 In at 3.12 Å and 4 Sc at 3.36 Å [cuboctahedron]", "In1": "8 Sc (4 at 3.07 and 4 at 3.12 Å) and 4 In at 3.36 Å [cuboctahedron]", "In2": "8 Sc at 3.12 Å and 4 In at 3.36 Å [cuboctahedron]"}, "lowest_mixture_of_other_formulas": [{"formula": "Sc2In", "space_group": "P6_3/mmc", "share_of_atoms": 0.6, "formation_energy_eV_per_atom": -0.477, "structure_is_from": "the Materials Project"}, {"formula": "LaIn", "space_group": "I4/mmm", "share_of_atoms": 0.2, "formation_energy_eV_per_atom": -0.66, "structure_is_from": "our own calculations"}, {"formula": "ScIn", "space_group": "P4/mmm", "share_of_atoms": 0.2, "formation_energy_eV_per_atom": -0.556, "structure_is_from": "the Materials Project"}], "energy_above_that_mixture_meV_per_atom": 111}, "notes_on_the_results": {"notes": ["Another order lies about as low in the rougher runs, and the net moment is small, so the kind of order isn't decided.", "In its magnetic order, a distortion shifts atoms by up to 0.03 Å, which is averaged out in the structure that is given."]}, "run_times": {"relaxation_and_ground_state": ["The learned potential PET-MAD, first guess at the structure, which DFT may not use (10 atoms): 11 s on 4 vCPUs (AMD EPYC).", "r²SCAN single point, 19 runs: from 8 s (10 atoms, 128 k-points, light settings) to 55 s (10 atoms, 128 k-points, spin-polarised, light settings) on 4 vCPUs (AMD EPYC), summing to 7.9 min.", "r²SCAN single point, 21 runs (spin-polarised): from 10 s (20 atoms, 81 k-points, light settings) to 40 s (10 atoms, 484 k-points) on 16 vCPUs (AMD EPYC), summing to 6.7 min.", "r²SCAN relaxation, 3 runs (spin-polarised): from 22 s (10 atoms, 162 k-points, 6 steps) to 78 s (10 atoms, 484 k-points, 5 steps) on 16 vCPUs (AMD EPYC), summing to 2.8 min.", "r²SCAN single point with band energies (10 atoms, 484 k-points, bands at 120 k-points, spin-polarised): 48 s on 16 vCPUs (AMD EPYC).", "Together these used 3.3 vCPU-hours."]}}